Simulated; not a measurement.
{"formula": "Pt2AgB", "space_group": "Cmcm", "property": "orbital make-up of the electronic states", "method": {"name": "r²SCAN, with Löwdin's projections of the states", "program": "our DFT code", "known_error": "In our tests on 61 crystals, our DFT code and VASP agreed within 0.05 eV on a centre and 1 point on a share nine times in ten, but another choice of orbitals often changes a share by 10 to 60% of itself, and typically moves a centre by 0.1 eV, or by 0.3 for an early metal's d and 0.7 for a metal's p."}, "notes": ["Our DFT code projects the states on free atoms' orbitals, made orthogonal by Löwdin's method, and our own script averages over energy, so counts and shares are approximate.", "A shell's centre is the mean energy of the middle 80% of its filled states, over all its element's atoms, and its marks are the means around their 10% and 90% points. Its count includes its share of the bonds, so a formally empty shell has one too.", "Energies are from the Fermi level, and states are counted down to −12 eV, or −17 for B 2p. A shell may have gaps between its marks, so its centre is a mean and needn't be a level. Weight in a distant band can pull a mark far out, and the centre too.", "Densities of states are of both spins, and are converged to about 5%, except beside narrow peaks and in dips. Those at the Fermi level are averaged over about 0.1 eV, so beside a steep edge they take in its tail.", "The rest of the states lies in shells that aren't named, such as most elements' outer s, or in no orbital, as between the atoms. Most metals' empty p shells aren't projected on, so their neighbours' counts and shares take in part of that weight.", "These states are calculated without spin–orbit coupling, which would split Pt 5d."], "structure": {"cell": {"a": 2.881, "b": 13.761, "c": 5.592}, "sites": [["Pt", "8f", 0, 0.1574, 0.0015], ["Ag", "4c", 0, 0.5037, 0.25], ["B", "4c", 0, 0.2824, 0.25]], "relaxed_in": "r²SCAN", "starting_structure": "a calculated one from the Alexandria database"}, "values": {"filled_shells": {"Pt 5d": {"electrons_per_atom": 8.9, "centre_eV": -4.01, "lower_mark_eV": -7.0, "upper_mark_eV": -1.6}, "Ag 4d": {"electrons_per_atom": 9.8, "centre_eV": -4.44, "lower_mark_eV": -5.8, "upper_mark_eV": -2.6}, "B 2p": {"electrons_per_atom": 2.4, "centre_eV": -5.71, "lower_mark_eV": -8.2, "upper_mark_eV": -1.5}}, "states_at_the_fermi_level_per_eV_per_atom": 0.22, "mean_states_per_eV_per_atom_in_ranges_from_the_fermi_level": {"−1.5 to 0 eV": 0.37, "−0.3 to 0 eV": 0.22, "0 to 0.3 eV": 0.25, "0 to 1.5 eV": 0.28}, "shares_at_the_fermi_level_percent": {"Pt 5d": 40, "B 2p": 21, "Ag 4d": 6, "the rest": 33}, "states_at_the_fermi_level_per_eV_per_atom_of_its_element": {"Pt 5d": 0.17, "Ag 4d": 0.05, "B 2p": 0.18}}, "ground_state": {"method": "r²SCAN", "program": "our DFT code", "energy_above_hull_meV_per_atom": 0, "magnetic_order": "none"}, "notes_on_the_results": {"notes": ["Within 1.5 eV of the Fermi level the density of states, per eV and atom and averaged over about 0.1 eV, is highest (0.74) at the lower end of that range. Within 1.5 eV of the Fermi level it is lowest (0.22) at the Fermi level."]}, "run_times": {"this_property": ["Our DFT code, r²SCAN single point with density of states (8 atoms, 1,183 k-points, 6,348-point k-mesh for the density of states): 35 s on 16 vCPUs (AMD EPYC)."]}}